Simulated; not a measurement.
{"formula": "GeSb2Se4", "space_group": "R3m", "property": "effective masses", "method": {"name": "HSE06 with spin–orbit coupling and without phonons, as the bare bands' conductivity masses, averaged over each edge's carriers at 300 K", "program": "dft"}, "notes": ["Coordinates of k are in the reciprocal axes of the conventional cell.", "The remaining notes are on the crystal's structure and ground state.", "With spin–orbit coupling a gap in r²SCAN+rVV10 is usually too narrow, so it needn't be nearer the real one than the gap without."], "caution": "Some of these results are doubtful; see the notes after them.", "structure": {"cell": {"a": 3.984, "c": 39.619}, "sites": [["Ge", "3a", 0, 0, 0], ["Sb", "3a", 0, 0, 0.1416], ["Sb", "3a", 0, 0, 0.5708], ["Se", "3a", 0, 0, 0.2777], ["Se", "3a", 0, 0, 0.4358], ["Se", "3a", 0, 0, 0.6987], ["Se", "3a", 0, 0, 0.8572]], "relaxed_in": "r²SCAN+rVV10", "starting_structure": "a calculated one, made by putting other elements into a structure from the Materials Project or the Crystallography Open Database and relaxing it with the learned potential PET-OMat"}, "values": {"electron_mass_mₑ": 0.16, "electron_mass_in_the_lightest_direction_mₑ": 0.12, "electron_mass_in_the_heaviest_direction_mₑ": 0.33, "electron_density_of_states_mass_mₑ": 0.29, "effective_density_of_conduction_states_at_300_K_per_cm3": 3.9e+18, "hole_mass_mₑ": 0.16, "hole_mass_in_the_lightest_direction_mₑ": 0.14, "hole_mass_in_the_heaviest_direction_mₑ": 0.27, "hole_density_of_states_mass_mₑ": 0.33, "effective_density_of_valence_states_at_300_K_per_cm3": 4.8e+18}, "ground_state": {"method": "r²SCAN+rVV10", "program": "dft", "energy_above_hull_meV_per_atom": 45, "magnetic_order": "none"}, "notes_on_the_results": {"notes": ["Electrons at 300 K, from the DFT code's levels in HSE06, with spin–orbit coupling. The sums are on a k-mesh of 46,128 points, which is filled where there are carriers. HSE06's levels were found at 89 distinct points, and give a gap of 0.10 eV. The electrons lie in one valley that takes in k = (0, 0.02, 1.43) and the points equivalent to it. At the edge the first two levels, usually one band's two spins, lie 0.14 eV apart. The density-of-states mass allows for that, and the distance to the next band is taken from their mean.", "Over all their valleys, the conductivity mass is 0.12 mₑ in the ab plane and 0.33 along c, with a harmonic mean of 0.16. The density-of-states mass is 0.29 mₑ, and so the complexity factor is 2.5, which is that mass over the conductivity mass's harmonic mean in all three directions, both unrounded, to the power 3/2. Among the calculated states within 0.1 eV of the edge, the next band lies at least 0.55 eV higher at the same wavevector.", "The sums are corrected by the error that their k-mesh leaves in r²SCAN, which changes the mean mass by 9%.", "By our limits, HSE06 was made self-consistent on a thinned k-mesh here. In our tests such a mesh left light masses up to 7% off where the direct gap was under 0.8 eV.", "The edge itself lies off its valley's centre, 0.02 eV nearer the gap, where the first two levels part. The distance to the next band is taken from their mean.", "The least direct gap is only 0.10 eV. Light masses often go nearly as that gap, and then share HSE06's error in it. Their mean at 300 K can be well above the mass at the edge itself.", "Holes at 300 K, from the DFT code's levels in HSE06, with spin–orbit coupling. The sums are on a k-mesh of 46,128 points, which is filled where there are carriers. HSE06's levels were found at 179 distinct points, and give a gap of 0.10 eV. The holes lie in one valley that takes in k = (0, 0.03, 1.41) and the points equivalent to it. At the edge the first two levels, usually one band's two spins, lie 0.17 eV apart. The density-of-states mass allows for that, and the distance to the next band is taken from their mean.", "Over all their valleys, the conductivity mass is 0.14 mₑ in the ab plane and 0.27 along c, with a harmonic mean of 0.16. The density-of-states mass is 0.33 mₑ, and so the complexity factor is 2.9, which is that mass over the conductivity mass's harmonic mean in all three directions, both unrounded, to the power 3/2. Among the calculated states within 0.1 eV of the edge, the next band lies at least 0.67 eV lower at the same wavevector.", "The sums are corrected by the error that their k-mesh leaves in r²SCAN, which changes the mean mass by 3%.", "The remaining notes are on the crystal's structure and ground state.", "Another structure of this formula, one from OQMD in space group R-3m, lies 15 meV per atom below the crystal.", "In r²SCAN+rVV10, a gap as narrow as this crystal's is often half the real one, or less."], "on_the_method": {"known_error": "We have no test on so narrow a gap, and in our tests on 15 crystals without moments and with gaps over 1 eV, HSE06's electron masses were typically 10% from the measured ones, while holes' are less sure."}}, "run_times": {"this_property": ["HSE06 single point with band energies, 4 runs (7 atoms, 100 k-points): from 37 min (bands at 4 k-points) to 65 min (bands at 18 k-points) on 16 vCPUs, summing to 3.3 h.", "r²SCAN single point with band energies, 3 runs (7 atoms, 49 k-points): from 19 s (bands at 67 k-points) to 31 s (bands at 134 k-points) on 4 vCPUs (AMD EPYC), summing to 70 s.", "r²SCAN+SOC single point with band energies, 70 runs (7 atoms, 49 k-points): from 19 s (bands at 45 k-points) to 59 s (bands at 64 k-points) on 16 vCPUs, summing to 36 min.", "r²SCAN+SOC single point with band energies, 11 runs (7 atoms, 49 k-points): from 25 s (bands at 1 k-point) to 64 s (bands at 19 k-points) on 4 vCPUs (AMD EPYC), summing to 6.9 min.", "HSE06+SOC single point with band energies, 27 runs (7 atoms, 49 k-points): from 2.3 min (bands at 1 k-point) to 11 min (bands at 14 k-points) on 16 vCPUs, summing to 3.4 h.", "Together these used 117 vCPU-hours."]}}